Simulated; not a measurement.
{"step": "Ni(EtCp)2* → Ni(EtCp)* + (EtCp)*", "covered_by": "Si*, 4 in the cell, or 2.6 a nm²", "abbreviations": {"EtCp": "ethylcyclopentadienyl, C7H9"}, "face": "NiSi(111)", "about": "Part of a network of reactions for the thermal atomic layer deposition of NiSi on itself. The slab was cut from the crystal at rev-vdW-DF2's lattice (a = 5.156, b = 3.364, c = 5.600 Å), and is 8.2 Å thick, with its lowest 57% of atoms held and Ni and Si outermost. In rev-vdW-DF2 it had the lowest surface energy, by only 1 to 3%, of 39 endings of 9 low-index faces that aren't polar, each in its smallest cell, at chemical potentials midway between those of the film's equilibria with its two neighbouring solids. In rev-vdW-DF2's tests of this slab with Cl, CO and an adatom, a finer k-mesh than the energies' moved an energy of adsorption by up to 0.01 eV (0.8%), a wider cell (where the site was the same) by 0.009 eV (0.7%), and more held layers by 0.03 eV (2.3%), where the percentages are of those energies' mean size.", "method": "Plane-wave PAW DFT in our DFT code. rev-vdW-DF2 made the structures and vibrations, from starts that learned potentials proposed, and r²SCAN+rVV10, optB88-vdW and RPBE are single points on those structures. optB88-vdW is close kin to rev-vdW-DF2, so their agreement shows little. RPBE has no dispersion, so it binds large fragments too weakly, to the slab and to each other. A star marks what is adsorbed. Energies are electronic, with no zero-point energy unless they say so. PET-MAD ran with D3 dispersion. The slab is Ni56Si64, with its lowest 68 atoms held, in a cell of 1.54 nm² by 30 Å, with a dipole correction. Its k-mesh is 2×2 shifted for structures and 3×3 shifted for energies, which are extrapolated from a Gaussian smearing of 0.2 eV. Each energy had a search for lower electronic states. rev-vdW-DF2's also tested for a magnet, and the other methods have spin only where it found one. In a bond or a structure the slab's atoms are marked (s) and the layer's (l), and z is from the slab's highest atom under the layer alone. Atoms count as bonded within 1.22 times the sum of their covalent radii plus 0.1 Å, and hollows of different stacking aren't told apart. Wavenumbers are with the slab held still, so by the reduced mass the stretch of a bond to one of its atoms is too low, by up to about half where that atom is much the lighter. The layer is held still too, so the stretch of a heavy atom's bond to one of its light atoms can be several times too low. The layer serves as the surface. Its atoms stay near their places in the lowest arrangement found in which all touch the slab, and none of the slab's moves by over about 1.8 Å. Each energy is taken against that layer alone. Whatever the equation names is added to the whole layer. Whether such a layer would form, or last at a process's temperature, isn't tested here. Each reactant and product is at its lowest found, in a cell of its own with the whole layer. But Ni(EtCp)2* was sought by landing the free molecule, so a lower form may lie behind a barrier. A path may pass through such a form, and the values still count from the given one.", "the_layer_alone_in_rev-vdW-DF2": {"copies_by_their_bonds": {"Si to 2 Ni and 3 Si": 4}}, "search": "The learned potential PET-MAD began 32 scans, and refined the lowest. DFT tried 2 of its lowest paths, and a lower one may exist. Moves between sites are taken to be faster than the step.", "known_errors": ["Against 15 barriers of small molecules on Ru, Rh, Ir and NiAl, derived from measurements (three are those of functionals that match molecular beams, one of them RPBE), the mean absolute error was 0.41 eV (46% of the mean size) in rev-vdW-DF2, 0.50 (55%) in r²SCAN+rVV10, 0.35 (39%) in optB88-vdW and 0.16 (18%) in RPBE. On average rev-vdW-DF2 put the 7 from the gas 0.56 eV (77%) too low, the 5 splittings on the surface 0.29 eV (31%) too low and the 3 recombinations 0.28 eV (22%) too high. In rev-vdW-DF2, 29 differences between them of over 0.2 eV (0.87 on average) were 58% off, and 86% had the right sign. So rev-vdW-DF2 missed our pass mark (0.2 eV and 25%, with differences under 50% off and 85% right in sign). RPBE met it. Trends between faces are barely tested. No measured case had a halogen, a precursor or a large ligand, or was on Mo or a silicide.", "In all 26 whole reactions that were checked against tabulated enthalpies (of metal halides, carbonyls and RuO₄), all four methods put the way from the gaseous precursor to the film too far uphill, by a mean 1.6 to 1.9 eV a molecule (47% to 57% of the mean size). Their spread doesn't show this error, and how it's shared among the steps is unknown.", "That check is of clean faces. Among spectators only two values were checked, water's binding among O on Ru and CO's barrier to burning among O on Rh (with 0.44 of a layer, against the measured 0.5), and the mean absolute error was 0.18 eV (20% of the mean size) in rev-vdW-DF2, 0.33 (37%) in r²SCAN+rVV10, 0.18 (21%) in optB88-vdW and 0.27 (30%) in RPBE. These are too few for a pass.", "A lower arrangement may exist. A fragment that is no step's reactant has seldom had such a start.", "Of 161 random states and tops on covered faces, a search twice as long from another seed found one lower by over 0.1 eV for 29 (18%), by 1.12 eV at most, and only a higher one for 25. It found one for 1 of the 2 that had none.", "In 14 random cases with no spin in the narrower cells, VASP's r²SCAN+rVV10 gave the saddles' heights over their two ends within 0.008 eV of this program's on average (1.0% of their mean size), and 0.04 eV at worst."], "outcome": "The top is a saddle that was converged on DFT's forces, with a negative curvature along its mode. DFT relaxations from its two sides gave the structures before and after it. Those could stop at 0.05 eV/Å, so either may be a shelf and no true minimum. It's the highest point of a path of several stages, not all of which DFT followed. The reactants are still whole on both sides of this saddle, so it only changes how they're bound. A further search went on from there towards the products, and its top lies 1.23 eV lower in rev-vdW-DF2.", "top_above_the_reactants_eV": {"covered": {"rev-vdW-DF2": 1.39, "r²SCAN+rVV10": 1.37, "optB88-vdW": 1.33, "RPBE": 1.61, "range": "0.28 eV, 20% of their mean size (0.06 eV without RPBE)"}}, "top_above_the_free_molecule_eV": {"covered": {"rev-vdW-DF2": -0.49, "r²SCAN+rVV10": -0.39, "optB88-vdW": -0.59, "RPBE": 1.27, "range": "1.86 eV, 272% of their mean size (0.20 eV without RPBE)", "signs": "differ, but only by RPBE's"}}, "rates": {"about": "By transition-state theory, at kT/h over the highest in free energy of the top and the two sides, with no tunnelling, diffusion or count of equivalent paths. Where two fragments meet, a constant is per site, and is to be multiplied by both coverages. The adsorbate's atoms vibrate harmonically on a rigid slab, with imaginary modes and those under 50 cm⁻¹ raised to that, which understates the entropy of what is loosely bound. They leave out the layer's own vibrations and the entropy of its arrangements. The products apart have no energy here, so no rise to them is counted.", "°C": [200, 300, 400], "forward": {"rev-vdW-DF2_zero_point_change_to_the_top_eV": -0.1, "rev-vdW-DF2_prefactor_over_the_top_at_300_°C_per_s": "3.1e+12", "log10_rate_constant_per_s": {"rev-vdW-DF2": [-1.3, 1.1, 2.9], "r²SCAN+rVV10": [-1.1, 1.3, 3.0], "optB88-vdW": [-0.7, 1.6, 3.3], "RPBE": [-3.7, -0.8, 1.2], "range": [3.0, 2.4, 2.1], "range_without_RPBE": [0.6, 0.5, 0.4]}}, "from_the_gas": {"about": "Of an ideal gas that is trapped at every collision, and then either leaves or takes this step, on 15 sites a nm².", "collisions_per_site_and_s_at_10_Pa": [5200.0, 4700.0, 4300.0], "log10_chance_per_collision": {"rev-vdW-DF2": [-2.7, -3.6, -4.2], "r²SCAN+rVV10": [-3.7, -4.4, -4.9], "optB88-vdW": [-1.7, -2.7, -3.5], "RPBE": [-21.4, -19.1, -17.4], "range": [19.7, 16.4, 13.9], "range_without_RPBE": [2.0, 1.7, 1.4]}}}, "in_rev-vdW-DF2": {"apart": {"Ni(EtCp)2*": "C to 1 Si (×2)"}, "along_the_path": {"before": {"eV_against_the_top_on_the_structures_mesh": -0.14, "parting_Ni1–C9_Å": 2.1, "bonded": "C to 1 Si (×2)"}, "top": {"eV_against_the_top_on_the_structures_mesh": 0.0, "parting_Ni1–C9_Å": 2.07, "bonded": "C to 1 Si (×2)"}, "after": {"eV_against_the_top_on_the_structures_mesh": -0.97, "parting_Ni1–C9_Å": 2.14, "bonded": "Ni to 1 Si; C to 1 Si (×2)"}}, "at_the_top": {"bonds_to_the_slab_Å": {"C28–Si(s)": [1.97], "C30–Si(l)": [1.93]}, "own_bonds_Å": {"C2–C6": 1.53, "Ni1–C9": 2.07, "C6–C9": 1.5, "Ni1–C10": 2.14, "C9–C10": 1.44, "Ni1–C12": 2.16, "C10–C12": 1.42, "Ni1–C14": 2.18, "C12–C14": 1.43, "Ni1–C16": 2.1, "C9–C16": 1.45, "C14–C16": 1.42, "C18–C22": 1.53, "C22–C25": 1.5, "Ni1–C26": 1.92, "C25–C26": 1.46, "C26–C28": 1.5, "C28–C30": 1.55, "C25–C32": 1.37, "C30–C32": 1.49}, "bader_charge_e": -0.9, "bader_charges_e": {"Ni1": 0.58, "C2": 0.02, "C6": 0.07, "C9": -0.09, "C10": -0.11, "C12": -0.12, "C14": -0.1, "C16": -0.12, "C18": 0.01, "C22": 0.04, "C25": -0.02, "C26": -0.17, "C28": -0.55, "C30": -0.59, "C32": -0.06}, "work_function_eV": {"the_layer_alone": 4.86, "with_it": 3.91}, "moment_of_the_cell_μB": 0.46, "wavenumbers_cm-1": "111i 35 49 56 64 76 95 99 116 137 147 184 202 216 230 232 255 267 298 335 346 372 417 433 487 533 554 575 612 628 648 739 749 750 764 770 785 803 815 819 862 874 875 897 947 965 974 981 1022 1025 1029 1034 1043 1046 1050 1056 1058 1119 1164 1178 1185 1219 1224 1237 1240 1282 1296 1318 1321 1340 1351 1366 1397 1404 1415 1420 1436 1443 1450 1454 1535 2584 2663 2834 2896 2908 2930 2937 2963 2972 2997 3010 3013 3024 3083 3122 3131 3139 3146"}}, "notes": ["Ni(EtCp)2* is taken as it lands from the gas, with no full bond from its Ni to the slab. A form with one may be much lower, and may be the one in which it lands on another face.", "The clean face's top is no saddle."], "run_times": ["a search for a fragment's layers with the learned potential PET-MAD (148 atoms): 4,664 s on 16 vCPUs (AMD EPYC).", "anneals by molecular dynamics, and relaxations with a learned potential, and not DFT (124 atoms): 151 s on one shared H100.", "relaxations with a learned potential, and not DFT (124 atoms): 2 s on one shared H100.", "rev-vdW-DF2 relaxation of a slab in our DFT code, 2 runs (124 atoms): 128 to 141 s each on 16 vCPUs (AMD EPYC).", "rev-vdW-DF2 single point on a slab in our DFT code, with a search for lower electronic states, 3 runs (124 atoms): 108 to 1,110 s each on 16 vCPUs (AMD EPYC, Intel Xeon).", "a search for a fragment's poses with the learned potential PET-MAD (157 atoms): 2,011 s on 16 vCPUs (AMD EPYC).", "a search for a step's saddles with the learned potential PET-MAD, 2 runs (157 atoms): 4,034 to 5,025 s each on 16 vCPUs (AMD EPYC).", "rev-vdW-DF2 search for a saddle and its ends in our DFT code, with the learned potential PET-MAD choosing the steps, 2 runs (157 atoms): 3,305 to 4,578 s each on 16 vCPUs (AMD EPYC).", "r²SCAN+rVV10 single point on a slab in our DFT code, with a search for lower electronic states (124 atoms): 975 s on 16 vCPUs (Intel Xeon).", "optB88-vdW single point on a slab in our DFT code, with a search for lower electronic states (124 atoms): 136 s on 16 vCPUs (AMD EPYC).", "RPBE single point on a slab in our DFT code, with a search for lower electronic states (124 atoms): 50 s on 16 vCPUs (AMD EPYC).", "rev-vdW-DF2 single point on a slab in our DFT code, with a search for lower electronic states (157 atoms): 568 s on 32 vCPUs (AMD EPYC).", "r²SCAN+rVV10 single point on a slab in our DFT code, with a search for lower electronic states (157 atoms): 1,486 s on 32 vCPUs (Intel Xeon).", "optB88-vdW single point on a slab in our DFT code, with a search for lower electronic states (157 atoms): 663 s on 32 vCPUs (AMD EPYC).", "RPBE single point on a slab in our DFT code, with a search for lower electronic states (157 atoms): 228 s on 32 vCPUs (AMD EPYC).", "rev-vdW-DF2 force constants of an adsorbate by finite differences in our DFT code, 6 runs (157 atoms): 1,657 to 5,463 s each on 16 vCPUs (AMD EPYC, Intel Xeon)."]}